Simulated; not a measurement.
{"formula": "PbCu2O2", "space_group": "C2/c", "property": "relaxed structure and ground state", "method": {"name": "revPBE", "program": "dft", "in_general": "The crystal is relaxed with density functional theory in a plane-wave PAW code, using revPBE, a GGA functional, with spin. DFT starts from a learned potential's guess (PET-MAD or PET-OMat) where that lies near the starting structure, and from the starting structure too where the guess goes far. A few collinear magnetic orders are tried wherever a moment survives, and the relaxation keeps the starting symmetry unless such an order lowers it. All this is at 0 K, for perfectly ordered crystals, without zero-point energy, spin–orbit coupling, a Hubbard U or long-range dispersion forces.", "caveats": ["Spin–orbit coupling, which is left out, may narrow or close this gap. In our tests on 186 insulators with lead, pooled over methods from PBE and r²SCAN to hybrids and G₀W₀, it took 0.3 eV off the gap in the median, and up to 1.4."]}, "structure": {"cell": {"a": 8.349, "b": 8.621, "c": 6.118, "beta": 131.66}, "sites": [["Pb", "4e", 0, 0.3681, 0.25], ["Cu", "4a", 0, 0, 0], ["Cu", "4c", 0.25, 0.25, 0], ["O", "8f", 0.1717, 0.1757, 0.2049]], "relaxed_in": "revPBE", "starting_structure": "a measured one from the Crystallography Open Database", "before_relaxation": {"space_group": "C2/c", "cell": {"a": 8.222, "b": 8.289, "c": 6.015, "beta": 132.62}, "sites": [["Pb", "4e", 0, 0.3725, 0.25], ["Cu", "4a", 0, 0, 0], ["Cu", "4c", 0.25, 0.25, 0], ["O", "8f", 0.1708, 0.1833, 0.2101]]}}, "values": {"volume_Å3_per_atom": 16.45, "density_g_per_cm3": 7.4, "formation_energy_eV_per_atom": -0.608, "band_gap_eV": 0.77, "least_direct_gap_eV": 0.88, "magnetic_order": "none"}, "measured": ["Measured at an unlisted temperature: a = 8.222 Å, b = 8.289 Å, c = 6.015 Å and β = 132.62° (Szillat and Teske, Zeitschrift für anorganische und allgemeine Chemie 620, 1307, 1994; COD 1535315). The relaxed volume is 9.1% larger. In the measured cell, the relaxed fractional coordinates put every atom within 0.08 Å of its measured place."], "notes_on_the_results": {"notes": ["Relaxed PbCu₂O₂: space group C2/c, 10 atoms in the primitive cell, 16.45 Å³ per atom, 7.40 g/cm³", "Neighbours: Pb has 4 O (2 at 2.33 and 2 at 2.57 Å) [PbO₄, all to one side, with angles of 81, 87, 89 and 163°]. Cu1 has 2 O at 1.88 Å (180° apart). Cu2 has 2 O at 1.87 Å (180° apart). O has 2 Cu at 1.87 and 1.88 Å (106° apart) and 2 Pb at 2.33 and 2.57 Å. The shortest Cu–Cu distance is 3.00 Å, Pb–Cu 3.46 Å and Pb–Pb 3.74 Å.", "Formation energy: −0.608 eV per atom, from fcc Pb (space group Fm-3m), fcc Cu (space group Fm-3m) and O₂ molecules.", "Magnetism: no moments survive from a start with parallel spins.", "Band gap (revPBE): 0.77 eV, indirect, from a point near k = (0.3, 0.02, −0.44) to the zone-boundary point k = (0, 1, 0). The least direct gap is 0.88 eV, at the zone-boundary point k = (0, 1, 0). Spin–orbit coupling, which is left out, may narrow or close this gap. In our tests on 186 insulators with lead, pooled over methods from PBE and r²SCAN to hybrids and G₀W₀, it took 0.3 eV off the gap in the median, and up to 1.4. Here k is in the reciprocal axes of the conventional cell."]}, "run_times": {"this_calculation": ["revPBE single point, 2 runs (10 atoms): 10 s (60 k-points, spin-polarised) and 13 s (6×6×6 k-mesh) on 4 vCPUs (Intel Xeon).", "revPBE relaxation (10 atoms, 60 k-points, 7 steps): 12 s on 4 vCPUs (Intel Xeon).", "revPBE single point with band energies (10 atoms, 5×5×5 k-mesh, bands at 240 k-points): 7 s on 16 vCPUs (AMD EPYC).", "revPBE single point with band energies, 2 runs (10 atoms, 5×5×5 k-mesh): 12 s (bands at 30 k-points) and 13 s (bands at 60 k-points) on 4 vCPUs (Intel Xeon).", "Together these used 5.9 vCPU-minutes."]}}